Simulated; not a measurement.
{"material": "amorphous Ta₇₆Ti₂₄ oxide", "family": "optical oxide films and glasses", "design": {"base": "Ta", "second": "Ti", "second_percent": 24, "third": null, "third_percent": 0, "fourth": null, "fourth_percent": 0}, "nominal_atomic_percent": {"O": 70.41, "Ta": 22.49, "Ti": 7.1}, "method": "One cell of this glass, which learned potentials quenched from the melt and DFT then relaxed. One cell's values scatter about the glass's. Springs kept the hot anions from pairing. So fast a quench leaves more disorder than a real glass has, and the composition may really crystallise or unmix. VASP then calculated the cells in r²SCAN+rVV10 at one k-point, without spin. A cell counts as relaxed if no force is over 0.15 eV/Å. A learned potential proposes how the ions follow a strain or a field, and directions in which it slides are pinned. That can leave one cell's modulus a fifth too high. The moduli are Voigt's averages, an upper bound. Neighbours are counted within 1.32 times the cation's usual distance to its three nearest anions, and their means are over the cations. The mean bond length averages each kind of bond's median. The formation energy is from the elements' crystals and molecules, whose runs had their own cutoff and k-meshes, with no correction. The electrons' responses are plain r²SCAN's. The spectrum is of independent electrons on a finer mesh, with the empty bands raised by HSE06's shift. Tauc's line is fitted where α is 30,000 to 200,000 per cm, and no gap is given where it ends well below the cells' lowest transitions. The index is at 633 nm, from ε∞ in a finite field, with that spectrum's dispersion.", "check_against_measurements": {"summary": "Against measurements on dense films and bulk glasses of oxides and oxynitrides, this method's mean error, and its root-mean-square error in a change, were: density 1% low and 5% (45 cases); Young's modulus 18% low and 21% (29 cases); index 1% high and 3% (34 cases); dielectric constant κ 3% low and 37% (76 cases); Tauc gap 13% low and 23% (31 cases, and 1 with no value). Over amorphous materials of all sorts, they were 1% high and 2% for 50 bond lengths, and 1% high and 13% for 53 coordination numbers. No formation energy or thermal conductivity was compared.", "properties": {"density": {"bar": "met", "least_change_taken_as_resolved": "12%"}, "Young's modulus": {"bar": "missed, with an error in a change of 21% (23% among films), against a bar of 11% and 64% for predicting no change", "least_change_taken_as_resolved": "26%"}, "refractive index": {"bar": "missed, with an error in a change of 4.1% among films, against a bar of 3.5% and 19% for predicting no change", "least_change_taken_as_resolved": "7%"}, "dielectric constant κ": {"bar": "missed, with an error in a change of 37% (45% among films), against a bar of 15% and 90% for predicting no change", "least_change_taken_as_resolved": "57%"}, "Tauc gap": {"bar": "missed, with an error in a change of 23%, against a bar of 9% and 39% for predicting no change", "least_change_taken_as_resolved": "26%"}, "mean bond length": {"bar": "missed, with an error in a change of 2.7% among films, against a bar of 2% and 22% for predicting no change", "least_change_taken_as_resolved": "4%"}, "mean coordination number": {"bar": "missed, with an error in a change of 13% (15% among films), against a bar of 10% and 69% for predicting no change", "least_change_taken_as_resolved": "17%"}}}, "atoms_in_the_cell": {"O": 69, "Ta": 22, "Ti": 7}, "density_g_per_cm3": 6.984, "youngs_modulus_gpa": 98.321, "mean_coordination": 5.69, "mean_bond_length_angstrom": 1.944, "formation_energy_ev_per_atom": -3.097, "static_dielectric_constant": 23.872, "refractive_index": 2.206, "tauc_gap_ev": 4.307, "bulk_modulus_gpa": 89.089, "shear_modulus_gpa": 37.354, "electronic_dielectric_constant": 4.641, "hse06_gap_between_levels_at_gamma_ev": 4.181, "failures": [], "structure_from_the_learned_potential": {"cubic_cell_side_angstrom": 10.913, "positions_angstrom": {"O": [[6.358, 5.088, 7.941], [2.204, 0.854, 4.884], [6.212, 4.11, 2.67], [2.791, 9.591, 10.54], [6.27, 9.635, 2.43], [1.517, 4.165, 5.194], [4.592, 2.373, 1.346], [3.47, 9.276, 3.402], [1.317, 3.268, 8.664], [4.706, 10.826, 5.49], [6.97, 5.385, 4.872], [10.867, 2.283, 6.671], [2.747, 0.415, 1.757], [2.98, 8.792, 5.949], [9.096, 0.326, 6.982], [10.222, 3.469, 4.276], [2.565, 4.474, 1.986], [7.006, 3.014, 0.012], [5.617, 8.606, 4.686], [9.891, 0.202, 1.971], [8.641, 9.047, 0.91], [5.761, 2.514, 5.86], [8.139, 3.291, 6.446], [2.684, 6.502, 7.387], [10.351, 0.92, 4.466], [8.168, 7.847, 8.637], [1.542, 9.125, 8.277], [3.26, 2.254, 6.776], [6.329, 8.258, 10.721], [7.012, 0.833, 1.012], [9.172, 8.767, 6.509], [2.247, 0.686, 8.852], [9.639, 2.984, 9.202], [6.416, 6.995, 2.552], [5.549, 1.226, 3.545], [2.298, 2.592, 0.015], [4.802, 1.83, 9.29], [9.857, 2.926, 0.905], [7.638, 10.546, 9.74], [7.795, 10.652, 4.658], [1.101, 9.398, 3.032], [1.025, 5.726, 3.377], [4.532, 4.817, 6.182], [5.357, 10.549, 10.6], [3.501, 2.987, 3.875], [4.33, 6.945, 9.526], [7.409, 1.774, 8.493], [3.764, 4.231, 8.853], [0.08, 7.003, 8.258], [5.294, 7.298, 7.001], [0.53, 4.812, 0.046], [0.598, 9.575, 5.657], [0.546, 6.889, 5.564], [4.336, 9.423, 8.381], [3.854, 6.368, 3.631], [8.281, 5.113, 1.305], [6.722, 9.778, 7.195], [0.66, 9.556, 0.596], [2.126, 7.344, 1.085], [8.142, 2.335, 2.938], [4.241, 8.465, 1.296], [0.249, 1.06, 10.343], [9.211, 5.949, 3.716], [1.001, 2.282, 2.83], [8.877, 5.319, 9.555], [10.17, 9.878, 9.037], [10.481, 7.179, 1.592], [9.54, 8.946, 3.708], [9.473, 5.484, 6.491]], "Ta": [[9.576, 10.054, 5.228], [8.454, 9.677, 8.215], [7.419, 5.548, 2.979], [1.489, 7.825, 6.933], [4.217, 1.75, 5.194], [3.072, 2.387, 8.659], [6.342, 2.272, 2.145], [9.959, 1.882, 2.636], [4.394, 5.76, 7.991], [10.542, 5.358, 4.849], [9.29, 6.416, 8.146], [6.361, 4.312, 6.248], [10.181, 9.062, 1.913], [1.043, 10.32, 9.68], [0.823, 2.351, 5.032], [9.046, 2.183, 7.546], [0.449, 2.941, 10.271], [5.063, 9.068, 6.687], [4.551, 8.724, 10.171], [1.035, 5.978, 1.452], [2.514, 9.457, 1.61], [6.421, 1.243, 10.018]], "Ti": [[8.552, 4.009, 10.863], [2.106, 9.889, 4.65], [6.946, 9.701, 0.674], [2.794, 4.846, 3.733], [4.809, 7.857, 3.106], [6.169, 10.339, 4.078], [2.825, 2.313, 1.736]]}}, "structure_relaxed_by_dft": {"cubic_cell_side_angstrom": 10.882, "positions_angstrom": {"O": [[6.354, 5.049, 7.931], [2.232, 0.806, 4.832], [6.174, 4.13, 2.633], [2.806, 9.621, 10.529], [6.241, 9.643, 2.428], [1.499, 4.166, 5.178], [4.586, 2.348, 1.327], [3.498, 9.284, 3.403], [1.29, 3.263, 8.641], [4.704, 10.789, 5.5], [6.944, 5.388, 4.842], [10.848, 2.264, 6.659], [2.732, 0.429, 1.777], [2.991, 8.733, 5.934], [9.082, 0.306, 6.966], [10.205, 3.409, 4.273], [2.572, 4.5, 1.962], [6.973, 3.017, 0.009], [5.632, 8.584, 4.68], [9.888, 0.2, 2.014], [8.633, 9.035, 0.886], [5.712, 2.49, 5.918], [8.123, 3.26, 6.377], [2.677, 6.459, 7.36], [10.373, 0.878, 4.483], [8.09, 7.84, 8.658], [1.568, 9.06, 8.299], [3.149, 2.285, 6.674], [6.316, 8.249, 10.681], [7.0, 0.842, 1.005], [9.146, 8.691, 6.522], [2.188, 0.694, 8.776], [9.611, 2.961, 9.183], [6.432, 7.028, 2.528], [5.535, 1.246, 3.551], [2.274, 2.593, 0.045], [4.762, 1.798, 9.182], [9.815, 2.907, 0.92], [7.616, 10.538, 9.729], [7.794, 10.641, 4.664], [1.112, 9.326, 3.054], [1.026, 5.721, 3.357], [4.519, 4.809, 6.145], [5.334, 10.531, 10.565], [3.472, 2.967, 3.833], [4.316, 6.916, 9.504], [7.38, 1.772, 8.447], [3.74, 4.206, 8.824], [0.051, 6.976, 8.221], [5.303, 7.26, 6.987], [0.47, 4.799, 0.053], [0.609, 9.521, 5.698], [0.546, 6.86, 5.542], [4.308, 9.389, 8.35], [3.847, 6.378, 3.609], [8.251, 5.112, 1.268], [6.703, 9.761, 7.179], [0.672, 9.52, 0.62], [2.124, 7.358, 1.047], [8.104, 2.335, 2.977], [4.245, 8.432, 1.3], [0.228, 1.041, 10.36], [9.205, 5.885, 3.673], [1.015, 2.297, 2.841], [8.823, 5.3, 9.467], [10.14, 9.847, 9.02], [10.456, 7.16, 1.608], [9.504, 8.906, 3.727], [9.421, 5.469, 6.436]], "Ta": [[9.572, 10.017, 5.251], [8.407, 9.65, 8.205], [7.407, 5.555, 2.962], [1.47, 7.793, 6.931], [4.215, 1.732, 5.148], [3.036, 2.385, 8.57], [6.33, 2.291, 2.125], [9.928, 1.904, 2.652], [4.383, 5.741, 7.972], [10.532, 5.315, 4.837], [9.215, 6.433, 8.075], [6.351, 4.296, 6.227], [10.147, 9.044, 1.934], [1.028, 10.291, 9.672], [0.872, 2.318, 5.031], [9.029, 2.177, 7.513], [0.45, 2.925, 10.268], [5.042, 9.032, 6.662], [4.535, 8.704, 10.137], [1.047, 5.974, 1.428], [2.521, 9.423, 1.611], [6.381, 1.257, 9.972]], "Ti": [[8.526, 4.015, 10.801], [2.109, 9.822, 4.638], [6.939, 9.692, 0.67], [2.79, 4.857, 3.713], [4.828, 7.853, 3.093], [6.175, 10.327, 4.082], [2.819, 2.297, 1.763]]}}, "run_times": ["melt and quench on the learned potential PET-MAD-S 1.6 (with VASP's single points, to correct its pressure), 6 runs (98 atoms): 5,637 to 8,111 s each on 4 vCPUs (AMD EPYC, Intel Xeon).", "r²SCAN+rVV10 relaxation in VASP, 6 runs (98 atoms): 820 to 6,377 s each on 16 vCPUs (AMD EPYC).", "r²SCAN response to a field in VASP, 4 runs (98 atoms): 1,862 to 3,033 s each on 16 vCPUs (AMD EPYC).", "r²SCAN+rVV10 force constants in VASP, 4 runs (98 atoms): 597 to 1,219 s each on 16 vCPUs (AMD EPYC, Intel Xeon).", "r²SCAN+rVV10 elastic constants in VASP, 6 runs (98 atoms): 972 to 1,801 s each on 16 vCPUs (AMD EPYC, Intel Xeon).", "HSE06 levels in VASP, 4 runs (98 atoms): 188 to 574 s each on 16 vCPUs (AMD EPYC, Intel Xeon).", "r²SCAN optical spectrum in VASP, 4 runs (98 atoms): 743 to 996 s each on 16 vCPUs (AMD EPYC, Intel Xeon)."]}